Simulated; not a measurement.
{"formula": "RbAgUSe3", "space_group": "Cmcm", "property": "lattice thermal conductivity", "of": {"temperature_K": 600}, "method": {"name": "the phonons' Boltzmann equation with three-phonon, four-phonon and isotope scattering but none by spins, and wave-like tunnelling between branches, on forces from r²SCAN+rVV10", "program": "The DFT code, phono3py 4.13 and FourPhonon 1.3, with our own scripts for the force constants", "known_error": "In our tests near 300 K, some in PBEsol, crystals that were too anharmonic for this method or had imaginary modes came out at 0.3 to 4 times the measured value."}, "notes": ["The forces are those of the ferromagnetic state that was calculated, at 0 K. Heat that the spins carry is left out, and so is their scattering of phonons. That scattering would lower the lattice's part, above all where the spins are disordered. In our test at 300 K, MnF₂, MnO and MnTe, and NiO and Fe₂O₃ with a U, came out at 0.7 to 1.4 times their measured conductivities, but Cr₂O₃ at 3.4 times.", "An element's sites are numbered in the order in which the structure lists them.", "Wavevectors q are in the reciprocal axes of the conventional cell.", "The vibrations are calculated without spin–orbit coupling, which can shift them with such heavy atoms.", "The remaining notes are on the crystal's structure and ground state.", "A partly filled 5f shell has several states in r²SCAN, and a calculation can end in one that is up to 0.1 eV per atom above the lowest, with another gap and another ranking of the magnetic orders.", "The ground state's moments on uranium are the spins alone, without the orbital moments that spin–orbit coupling brings. The real moments on uranium, and their order, may be quite different, or they may vanish.", "r²SCAN puts the filled 5f levels of uranium too high and the empty ones too low, so the real gap may be much wider than r²SCAN's.", "With spin–orbit coupling a gap in r²SCAN+rVV10 is usually too narrow, so it needn't be nearer the real one than the gap without.", "r²SCAN+rVV10 can choose the wrong magnetic order, or give one to a crystal that really has none."], "caution": "Some of these results are doubtful; see the notes after them.", "values": {"conductivity_W_per_m_K": null}, "structure": {"cell": {"a": 4.262, "b": 14.759, "c": 10.844}, "sites": [["Rb", "4c", 0, 0.2536, 0.25], ["Ag", "4c", 0, 0.5424, 0.25], ["U", "4a", 0, 0, 0], ["Se", "4c", 0, 0.9352, 0.25], ["Se", "8f", 0, 0.3731, 0.5408]], "relaxed_in": "r²SCAN+rVV10", "starting_structure": "a measured one from the Crystallography Open Database"}, "ground_state": {"method": "r²SCAN+rVV10", "program": "dft", "energy_above_hull_meV_per_atom": 0, "magnetic_order": "ferromagnetic", "kind_of_order_is_decided_in_this_method": false}, "notes_on_the_results": {"notes": ["The conductivity isn't settled, since in displacements as large as thermal motion's at 600 K the cubic forces are 35.3% of the harmonic ones, and we trust force constants of the lattice at rest only up to 30%. Its phonons' widths are on average 6.0% of their frequencies. The fitted force constants give no imaginary phonon.", "The solution itself came to 0.80 W/(m K), as a mean over directions. That and the figures below may be far off, and count as no values. In our tests, crystals that were too anharmonic mostly came out at 0.4 to 0.9 times their measured conductivities, but CuI at 4 times. The force constants were fitted to the forces in 114 randomly displaced supercells, with Born charges found by perturbation theory with PBEsol+U, on the crystal as relaxed in that, with a U of 4 eV on uranium.", "By direction, the solution came to 1.10 W/(m K) along a, 0.34 along b and 0.97 along c.", "The heat capacity is 1.45 MJ/(m³ K). In displacements as large as classical thermal motion's, the cubic forces are 35% of the harmonic ones. The strongest bonds set that figure, which says little of a loosely held atom. Over all the modes, most of which carry little heat, the phonons' widths are on average 6.0% of their frequencies. Four-phonon collisions make 16% of the scattering of those that carry the heat.", "Half of the heat is carried by phonons below 35 cm⁻¹, and nine tenths below 94, in a spectrum that reaches 195. Half is carried by free paths of over 8.9 nm, in modes that hold 1.7% of the heat capacity. Half is carried by phonons that are faster than 1.5 km/s, and half by those that live longer than 5.5 ps. These medians follow whichever modes still carry the heat, so more scattering can raise them. Those figures are of the mean over directions. In the worst one, half of the heat is carried by modes that hold 0.25% of the heat capacity, and the carriers' velocities have a median component that way of 1.1 km/s, and their lifetimes a median of 11 ps. In the best, those are 1.5%, 1.3 km/s and 5.2 ps.", "By frequency, in steps of 20 cm⁻¹ from zero, the shares of the heat are 19, 38, 23, 7, 5 and 4%, with 5% above 120. By branch, counted from the lowest at each wavevector, the first 6 carry 16, 20, 24, 8, 9 and 2%, and the other 30 together 22%.", "These are the 8 modes with the largest shares of the heat on this mesh of 750 wavevectors, each with its number of equivalent wavevectors, its frequency, speed and lifetime, and their joint share: branch 3 at q = (1/15, 0, 0), ×2, 17 cm⁻¹, 3.3 km/s, 35 ps, 3.2%; branch 3 at q = (1/15, 1/5, 1/5), ×8, 29 cm⁻¹, 3.1 km/s, 8.2 ps, 2.1%; branch 3 at q = (0, 0, 1/5), ×2, 23 cm⁻¹, 3.5 km/s, 16 ps, 2.1%; branch 3 at q = (1/15, 0, 1/5), ×4, 27 cm⁻¹, 3.3 km/s, 11 ps, 1.9%; branch 2 at q = (1/15, 0, 1/5), ×4, 19 cm⁻¹, 2.2 km/s, 22 ps, 1.7%; branch 3 at q = (0, 1/5, 0), ×2, 10 cm⁻¹, 2.3 km/s, 44 ps, 1.6%; branch 3 at q = (1/15, 1/5, 0), ×4, 21 cm⁻¹, 3.0 km/s, 12 ps, 1.5%; branch 2 at q = (1/15, 1/5, 1/5), ×8, 21 cm⁻¹, 2.1 km/s, 12 ps, 1.5%. The modes nearest Γ also stand for the longer waves that the mesh misses, so their shares, and those of the lowest frequencies, depend on the mesh. The four-phonon rates are sampled at random, so the lifetime and share of a mode that is scattered mostly that way can be far off.", "It would be 18% higher without four-phonon scattering, the same with one isotope of each element, and 1% lower by relaxation times, which treat every collision as resisting the flow. Tunnelling between modes gives 15% of it, or 0.12 W/(m K), which is left out of the shares of the heat above. Our own correction for the longest sound waves, which phono3py's mesh samples poorly, gives 8% of the conductivity. In grains of 100 nm, whose walls scatter every phonon, it is 0.70 W/(m K), or 87% as much. That includes 0.12 W/(m K) of tunnelling, which was calculated again with the walls' scattering added to the modes' widths. Of the heat in those grains, tunnelling aside, half is carried below 39 cm⁻¹ and nine tenths below 101, and the lowest three branches carry 54%. With tunnelling, the conductivity within such a grain is 0.96 W/(m K) along a, 0.28 along b and 0.86 along c. Tunnelling isn't calculated again for the mean values without four-phonon scattering and with one isotope of each element, but is held at 0.12 W/(m K).", "By the fitted force constants, the lowest optical mode at Γ is 43 cm⁻¹, with 52% of its kinetic energy on U, 36% on Se (32% on Se2) and 11% on Rb; and the lowest mode of the waves that double the cell, at q = (0, 0, 1/2), is 22 cm⁻¹, moving the atoms mostly along b, with 37% of its kinetic energy on Se (24% on Se2 and 13% on Se1), 34% on U, 18% on Ag and 11% on Rb. Under 40 cm⁻¹ the fit can be off by tens of cm⁻¹, and can hide a weak instability. A mode can be low because its atoms are heavy, so these shares needn't show which atom is held most loosely.", "At 600 K its phonons are strongly damped. Heat then also shifts their frequencies, which is left out, and can change the value by a third or more.", "Its harmonic spectrum, by frozen waves, isn't settled, since shifts of the atoms by about 0.003 Å changed the energy or the moments by more than harmonic forces allow. So its stability isn't known, and the same may have spoilt the numbers here.", "The remaining notes are on the crystal's structure and ground state.", "The magnetic order is undecided, since the lowest states are too close to rank with confidence.", "The magnetic order is in doubt, since the runs that ranked the orders may have filled the orbitals differently."]}, "run_times": {"this_property": ["Drawing of randomly displaced supercells: 2 s on 4 vCPUs (AMD EPYC).", "r²SCAN+rVV10 single point, 120 runs (spin-polarised): from 3.7 min (36 atoms, 3×3×3 k-mesh) to 55 min (60 atoms, 40 k-points) on 16 vCPUs, summing to 34 h.", "r²SCAN+rVV10 single point, with its SCF unconverged, 4 runs (60 atoms, spin-polarised): from 60 min (32 k-points) to 2.7 h (48 k-points) on 32 vCPUs (AMD EPYC), summing to 6.8 h.", "r²SCAN+rVV10 single point, out of memory, 2 runs (60 atoms, spin-polarised): 2 s (32 k-points) and 2 s (48 k-points) on 32 vCPUs (AMD EPYC).", "PBEsol+U single point, 6 runs (12 atoms, spin-polarised): from 16 s (16 k-points, light settings) to 6.5 min (36 k-points) on 4 vCPUs (AMD EPYC), summing to 15 min.", "PBEsol+U search for the lowest filling of the orbitals, 3 runs (12 atoms, spin-polarised, light settings): from 24 s (8 k-points) to 9.7 min (10 k-points) on 4 vCPUs (AMD EPYC), summing to 15 min.", "PBEsol+U relaxation, 4 runs (12 atoms, spin-polarised): from 86 s (36 k-points, 5 steps) to 2.5 min (48 k-points, 7 steps) on 16 vCPUs (AMD EPYC), summing to 7.8 min.", "PBEsol+U single point with band energies, 2 runs (12 atoms, 108 k-points, spin-polarised): 23 s (bands at 12 k-points) and 30 s (bands at 100 k-points) on 16 vCPUs (AMD EPYC).", "PBEsol+U DFPT permittivity and Born charges with their ground state (12 atoms, 48 k-points, 288-point k-mesh for the field's response in a reduced basis, spin-polarised): 5.5 min on 32 vCPUs (AMD EPYC).", "phono3py and FourPhonon, phonon Boltzmann transport with three-phonon scattering and randomly sampled four-phonon processes, after a fit of force constants to given forces (12 atoms, 750 three-phonon q-points): 12 min on 16 vCPUs (AMD EPYC).", "Together these used 774 vCPU-hours."]}}